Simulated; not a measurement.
{"formula": "BaH2", "space_group": "Pnma", "property": "band gap under pressure", "method": {"name": "r²SCAN, from cells of slightly less and more volume with the shape and atoms relaxed, at 0 K", "program": "dft", "known_error": "In our tests of r²SCAN on nine mostly stiff crystals without moments, the gap's dE/d ln V was on average 1.0 eV from the measured one and its dE/dP 7 meV per GPa, though a soft crystal's error per GPa can be many times that."}, "notes": ["The remaining notes are on the crystal's structure and ground state.", "The gap in r²SCAN is typically 20 to 30% too narrow, by our tests."], "caution": "Some of these results are doubtful; see the notes after them.", "structure": {"cell": {"a": 6.806, "b": 4.147, "c": 7.867}, "sites": [["Ba", "4c", 0.2394, 0.25, 0.1136], ["H", "4c", 0.3545, 0.25, 0.4292], ["H", "4c", 0.4712, 0.25, 0.8197]], "relaxed_in": "r²SCAN", "starting_structure": "a measured one from the Crystallography Open Database"}, "values": {"gap_slope_with_pressure_meV_per_GPa": -55.4, "gap_slope_with_log_volume_eV": 1.7, "least_direct_gap_slope_with_log_volume_eV": 0.88, "hydrostatic_bulk_modulus_GPa": 30.7}, "ground_state": {"method": "r²SCAN", "program": "dft", "energy_above_hull_meV_per_atom": 0, "band_gap_eV": 3.3, "magnetic_order": "none"}, "notes_on_the_results": {"notes": ["With 2% less and more volume (steps of 0.02 in ln V), and the shape and atoms relaxed, the pressure changes by +0.63 and −0.60 GPa, which is a bulk modulus of 30.7 GPa. Each 1% of volume changes a by 0.45%, b by 0.28% and c by 0.28%.", "The r²SCAN gap changes by −38 meV when squeezed and by +30 meV when stretched, so dE/d ln V is 1.70 eV and dE/dP is −55.4 meV per GPa.", "The least direct gap changes by −19 meV when squeezed and by +16 meV when stretched, so its dE/d ln V is 0.88 eV and its dE/dP is −28.7 meV per GPa.", "A slope of under 1 eV in the volume is within the method's error, so even its sign is unsure.", "The remaining notes are on the crystal's structure and ground state.", "Learned potentials relaxed some other structures of this formula and put them higher, and DFT didn't calculate them, so one may still be lower."]}, "run_times": {"this_property": ["r²SCAN relaxation in a fixed cell, 8 runs (12 atoms, 168 k-points): from 7 s (1 step) to 13 s (3 steps) on 16 vCPUs (AMD EPYC), summing to 78 s.", "r²SCAN single point with band energies, 3 runs (12 atoms, 54 k-points, bands at 58 k-points): 11 to 12 s each on 4 vCPUs (AMD EPYC), summing to 34 s.", "Together these used 23 vCPU-minutes."]}}